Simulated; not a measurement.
{"formula": "Ba3GeO4", "space_group": "Pmn2_1", "property": "refractive index and optical absorption", "method": {"name": "r²SCAN by independent particles, moved to HSE06's gap, without excitons, local fields, phonons or spin–orbit coupling", "program": "dft", "known_error": "In our tests on 54 crystals with direct gaps over 1.2 eV, it missed the refractive index measured below the gap by 3% on average, while Abbe numbers were about a quarter too high, and absorption near the edge was often only half the measured."}, "notes": ["The onsets share the error of HSE06's gap. In our tests on 31 oxides and halides of Zn, Cd, Ga, In, Ge, Sn or Sb, HSE06's gap was nearly always narrower than the measured one, by 0.55 eV on average.", "Coordinates of k are in the reciprocal axes of the conventional cell.", "The remaining notes are on the crystal's structure and ground state.", "The gap in r²SCAN is typically 20 to 30% too narrow, by our tests."], "structure": {"cell": {"a": 11.171, "b": 5.403, "c": 5.411}, "sites": [["Ba", "2a", 0, 0.2522, 0], ["Ba", "4b", 0.2497, 0.2504, 0.5035], ["Ge", "2a", 0, 0.7278, 0.5251], ["O", "2a", 0, 0.3963, 0.4919], ["O", "2a", 0, 0.7602, 0.8564], ["O", "4b", 0.2301, 0.2546, 0.0121]], "relaxed_in": "r²SCAN", "starting_structure": "a calculated one from the Alexandria database"}, "values": {"refractive_index_at_long_wavelengths": 2.01, "electronic_permittivity": 4.03, "refractive_index_at_589_nm": 2.08, "refractive_index_at_589_nm_by_polarisation": {"along a": 2.21, "along b": 2.02, "along c": 2.02}, "birefringence_at_long_wavelengths": 0.128, "birefringence_at_589_nm": 0.192, "abbe_number": 17, "onset_of_direct_absorption_at_1_per_μm_eV": 3.59, "onset_above_band_gap_eV": 0.0, "onset_of_direct_absorption_at_10_per_μm_eV": 3.9, "direct_absorption_at_589_nm_per_μm": 0, "efficiency_of_an_ideal_solar_cell_0.5_μm_thick_by_direct_absorption_percent": 0.9}, "ground_state": {"method": "r²SCAN", "program": "dft", "energy_above_hull_meV_per_atom": 127, "magnetic_order": "none"}, "notes_on_the_results": {"notes": ["Every transition is moved up by 0.72 eV, which makes the least direct gap 3.59 eV, as in HSE06. That is also its band gap.", "The transition across r²SCAN's least direct gap, at the zone-boundary point k = (0.5, 0.5, 0.5), is allowed: its Kane energy 2|p|²/m is 1.26 eV, as a mean over polarisations (3.6 along a, 0.09 along b and 0.06 along c). Several states lie at each end, and the Kane energy is summed over those at one end.", "Some polarisation reaches 1 per μm at 3.59 eV, and at 4.24 eV all of them do, a spread of 0.65 eV. By axis, it is first reached at 3.59 eV along a, 4.24 eV along b and 4.22 eV along c.", "Up to 11 eV, the mean ε₂, smoothed, has peaks of 3.9 at 4.2 eV, 3.2 at 4.9 eV, 3.0 at 5.7 eV and 4.5 at 9.2 eV."]}, "run_times": {"this_property": ["HSE06 single point with band energies (16 atoms, 36 k-points, bands at 5 k-points): 55 s on 16 vCPUs (AMD EPYC).", "r²SCAN single point with independent-particle optics, 2 runs (16 atoms, 48 k-points): 31 s (1 k-point for the optics, 60 empty bands) and 19 min (93 empty bands) on 4 vCPUs (Intel Xeon 6975P-C).", "Together these used 91 vCPU-minutes."]}}